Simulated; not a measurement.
{"material": "amorphous Al₅₆Hf₂₉La₁₅ oxynitride with 13% N", "nominal_atomic_percent": {"Al": 22.01, "Hf": 11.4, "La": 5.89, "N": 7.89, "O": 52.81}, "how_its_cells_were_made": "The learned potential PET-MAD-S 1.6 cooled 6 melts of about 100 atoms (starting temperature 4100 to 4400 K) at 90 to 98 K/ps, with its pressure corrected to DFT's, to 45% of their starting temperature, and then to 300 K in a few ps. VASP, in r²SCAN+rVV10 without spin, then relaxed each glass's atoms and volume at 0 K. Springs kept the hot anions from pairing. So fast a quench leaves more disorder than a real glass has, and the composition may really crystallise or unmix.", "cells": 6, "density": {"method": "The volume that VASP's r²SCAN+rVV10 gave after the learned potential's quench.", "known_error": "It was 4% from the measured density (root mean square) in 45 oxide glasses and dense films.", "g_per_cm3": 5.9}, "thermal_conductivity": {"method": "Calculated by the harmonic theory of Allen and Feldman, in r²SCAN+rVV10 without spin, by our plane-wave PAW DFT code. That relaxed each cell's atoms again at its volume, to 0.003 eV/Å, and found its force constants by perturbation theory, at 500 eV and Γ. They were interpolated to 4×4×4 wavevectors, with the long-ranged forces of the Born charges. A mode's diffusivity sums its couplings to the others by the heat flux, and we gave that sum's delta function a Gaussian's standard deviation of 1.2 to 1.3 meV, which is four spacings of the lower half of the modes. The modes have Bose–Einstein statistics, and the structure is frozen at every temperature. Anharmonicity, the long free paths of sound waves, any electrons' heat and a film's interfaces are left out.", "known_error": "It usually reads low, and it failed its check on films. For about 55 bulk oxide glasses at room temperature, it gave a median 0.8 of the measured value, and 0.65 to 1.1 for eight in ten. About a quarter of those were measured as diffusivities, which we multiplied by our own heat capacities. For 19 oxide and nitride films the median was 0.8 too, but that range was 0.5 to 1.6, and it predicted the changes between one laboratory's films no better than assuming none. In–Zn and In–Ga–Zn oxides read 0.45 to 0.75, and no oxide of Hf or Zr could be checked. Other temperatures are nearly unchecked, and the cold values can be much lower still, as Si₃N₄'s was at 100 K.", "numerical_tests": "In tests on three to fourteen oxide cells each, other k-points, a higher cutoff or HSE06 moved the value at 300 K by under 2%. Twice the atoms moved Al₂O₃'s by 2%, and SiO₂'s by −1 ± 8%. VASP's force constants, with our own sum, agreed within 3% in two cells.", "cautions": ["Some of these results are doubtful; see the notes after them."], "at_300_k_w_per_m_k": 0.826, "its_standard_error_over_the_cells": 0.02, "by_cell_at_300_k_w_per_m_k": {"1": 0.896, "2": 0.825, "3": 0.783, "4": 0.81, "5": 0.815, "6": 0.826}, "thermal_diffusivity_at_300_k_mm2_per_s": 0.35, "by_temperature_w_per_m_k": {"100 K": 0.36, "150 K": 0.525, "200 K": 0.655, "250 K": 0.753, "300 K": 0.826, "400 K": 0.919, "500 K": 0.973, "600 K": 1.01}, "notes_on_the_results": {"cautions": ["In cell 1, the Bragg reflections are near or over our limit for a glass, so there may be some crystalline order.", "In cells 2 and 6, some interpolated modes away from Γ are imaginary, and are left out."]}}, "minimum_thermal_conductivity": {"method": "Cahill and Pohl's formula, for comparison, with the speeds of sound from Voigt's averages of VASP's r²SCAN+rVV10 elastic constants. For those a learned potential proposed how the ions follow a strain.", "known_error": "For about 75 oxides and nitrides, the value at 300 K was a median 1.0 times the measured one, and 0.7 to 1.6 for eight in ten. Such cells' Young's moduli average about a fifth under the measured ones, so the speeds are probably a tenth low.", "longitudinal_and_transverse_speeds_km_per_s": [5.55, 2.92], "at_300_k_w_per_m_k": 1.0, "at_high_temperature_w_per_m_k": 1.2}, "thermodynamics": {"method": "Our harmonic sums over the same r²SCAN+rVV10 modes of our DFT code, at constant volume.", "known_error": "They weren't checked against measurements. They leave out anharmonicity, expansion, the glass transition and the configurational entropy.", "heat_capacity_j_per_g_k": {"100 K": 0.15, "150 K": 0.233, "200 K": 0.303, "250 K": 0.358, "300 K": 0.4, "400 K": 0.456, "500 K": 0.489, "600 K": 0.51}, "vibrational_entropy_at_300_k_j_per_k_and_mole_of_atoms": 17.5, "zero_point_energy_mev_per_atom": 77.3}, "vibrations": {"method": "Our sums over the same harmonic r²SCAN+rVV10 modes and Allen–Feldman diffusivities of our DFT code, with the cells pooled. A participation ratio is 1 where all atoms share a mode's energy equally.", "known_error": "They weren't checked against measurements. In four cells of various glasses, VASP's wavenumbers agreed within about 5 cm⁻¹ (root mean square). So small a cell describes the lowest band poorly, and overstates a localised mode's participation ratio.", "columns": ["per cent of the modes", "their mean diffusivity in mm²/s", "per cent of the conductivity at 300 K", "their mean participation ratio at Γ", "per cent of the infrared intensity at Γ, by the Born charges of every cell"], "by_wavenumber_per_cm": {"0 to 50": [1.5, 0.918, 5.6, 0.1, 0.2], "50 to 100": [6.3, 0.472, 11.8, 0.16, 0.8], "100 to 150": [7.8, 0.367, 11.3, 0.22, 2.0], "150 to 200": [7.0, 0.345, 9.2, 0.34, 3.6], "200 to 250": [7.3, 0.341, 9.1, 0.42, 4.7], "250 to 300": [7.0, 0.342, 8.4, 0.42, 5.3], "300 to 350": [7.0, 0.346, 8.0, 0.42, 5.7], "350 to 400": [7.0, 0.339, 7.4, 0.4, 7.0], "400 to 450": [6.7, 0.336, 6.5, 0.38, 8.6], "450 to 500": [6.4, 0.329, 5.6, 0.36, 9.6], "500 to 550": [6.1, 0.296, 4.4, 0.34, 9.6], "550 to 600": [5.3, 0.296, 3.5, 0.33, 8.7], "600 to 650": [4.7, 0.288, 2.7, 0.3, 8.4], "650 to 700": [4.7, 0.251, 2.1, 0.27, 7.3], "700 to 750": [4.3, 0.237, 1.7, 0.25, 5.3], "750 to 800": [4.0, 0.223, 1.3, 0.21, 4.7], "800 to 850": [3.1, 0.214, 0.8, 0.16, 4.4], "850 to 900": [2.2, 0.178, 0.4, 0.1, 2.5], "900 to 950": [1.1, 0.117, 0.1, 0.06, 1.3], "950 to 1000": [0.3, 0.042, 0.0, 0.03, 0.5]}}, "dielectric_response": {"method": "Perturbation theory in r²SCAN+rVV10 by our DFT code, on a shifted 2×2×2 mesh, with the ions' part from the harmonic modes at Γ. One soft mode can dominate that part in a cell, so these are medians over every cell.", "known_error": "These weren't themselves checked against measurements. In 356 oxide cells both constants were a median 2% above those of a method in VASP, whose static constant erred by about 25% against measured oxides. That one was 1.6 to 1.8 times too high for five of nine films with much La or Zr, and only 0.4 to 0.6 of the four highest measured constants, those of Nb₂O₅, SrTa₂O₆, LaLuO₃ and a bismuth borate.", "electronic_dielectric_constant": 3.79, "static_dielectric_constant": 15.4, "mean_born_charges_e": {"Al": 2.8, "Hf": 4.53, "La": 4.15, "N": -2.64, "O": -2.22}}, "run_times": ["r²SCAN+rVV10 relaxation, perturbation theory with a field and Allen–Feldman sums in our DFT code, 6 runs (99 to 102 atoms): 512 to 605 s each on 16 vCPUs (AMD EPYC)."]}